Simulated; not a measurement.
{"formula": "MoPd2Au", "space_group": "P4/mmm", "property": "electron–phonon coupling and superconductivity", "method": {"name": "An attempt at harmonic phonons and their coupling to the electrons by linear response in r²SCAN, without spin–orbit coupling", "program": "dft", "known_error": "In our tests, several metals that have been made had an imaginary phonon in PBEsol, and of the 48 that didn't, three had one in r²SCAN."}, "values": {"electron_phonon_coupling_lambda": null, "superconducting_temperature_K": null}, "structure": {"cell": {"a": 2.769, "c": 8.123}, "sites": [["Mo", "1a", 0, 0, 0], ["Pd", "2h", 0.5, 0.5, 0.2358], ["Au", "1b", 0, 0, 0.5]], "relaxed_in": "r²SCAN", "starting_structure": "a calculated one from the Open Quantum Materials Database"}, "ground_state": {"method": "r²SCAN", "program": "dft", "energy_above_hull_meV_per_atom": 0, "magnetic_order": "none"}, "notes_on_the_results": {"notes": ["No value is given. In r²SCAN it has an imaginary harmonic phonon, of 8.1i meV at q = (0.5, 0.17, 0.5) in the reciprocal axes of the cell that is given. The crystal may distort, or be held by its atoms' own motion, or the functional may be wrong. In that phonon, Mo has 83% of the atoms' mean square displacement and Pd 17%. That displacement is 88% in the plane of a and b and 12% along c. Of the mean square motion between Mo and its nearest neighbours (Mo and Pd), 46% is along the bonds and the rest across them. Spin–orbit coupling is left out, which may matter with Au."]}, "run_times": {"this_property": ["r²SCAN single point (4 atoms, 128 k-points): 4 s on 4 vCPUs (Intel Xeon).", "r²SCAN relaxation (4 atoms, 588 k-points, 4 steps): 14 s on 4 vCPUs (Intel Xeon).", "r²SCAN relaxation (4 atoms, 3,380 k-points, 4 steps): 7 s on 16 vCPUs (AMD EPYC).", "r²SCAN DFPT electron–phonon coupling with its ground state, Boltzmann resistivity and Eliashberg equations, stopped early after an imaginary phonon (4 atoms, 486 k-points, 18-point q-mesh): 92 s on 16 vCPUs (Intel Xeon).", "Together these used 28 vCPU-minutes."]}}